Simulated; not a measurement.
{"film": "amorphous In–Zn oxide (In:Zn = 1:5)", "defect": "one H in an oxygen vacancy", "method": "Plane-wave PAW DFT in VASP 6.6.1, with the potentials In_d, Ga_d_GW, Zn, O and H, at 450 eV, in a periodic amorphous cell of about 72 metal atoms, made self-consistent at the one k-point (¼, ¼, ¼). Each run begins with a rough one in PBEsol, which in a charged cell gives a BRMIX warning, as it starts from neutral atoms. Every run is a single point at a structure that r²SCAN relaxed in our DFT code, in a cell that a learned potential had quenched. A defect's structure is a minimum from a search about one site. It needn't be the lowest there, nor its charge the stable one. The cell has one defect for about 100 O, and a uniform background cancels any charge. Its O are matched to the perfect film's by the least movement, which also names any vacant site, and a distance from the defect is from the nearest of that site and its H. r²SCAN and LAK are meta-GGAs, and HSE06 is a screened hybrid. A shift is a core electron's binding energy, as XPS sees it, less its element's mean in the perfect cell. An initial-state shift has no hole, and is that of the depth of r²SCAN's 1s level, for the metals too. A shift with the hole comes from the cost in total energy of taking an electron from one atom's O 1s, In 3d, Ga 2p or Zn 2p shell and out of the cell, while the valence electrons relax, without spin, and the atoms and the other core electrons are held. That cost less the 1s level's depth is set against its mean over eight O, or two atoms of that metal, drawn at random from the perfect cell, and the difference is added to the initial-state shift. A defect's cell is aligned with the perfect one on the levels of the half of the atoms that lie furthest from the defect. The atoms described are any hydroxyl's O, the nearest metal to any H on metal and, where electrons are trapped, the nearby metal or pair of metals whose spheres gain most s electrons in r²SCAN. Beside an H, those must also match the metals that hold the electrons in our DFT code. If that leaves no O or no metal, the most changed one is added, which is that within 4 Å whose 1s level the defect moves most, up or down. In, Ga and Zn count as bonded to O within 2.65, 2.35 and 2.5 Å, and to H within 2.45, 2.2 and 2.25, and H to O within 1.3.", "film's_making": "The film is modelled by 6 cubic, periodic and stoichiometric cells of 150 atoms, with no surface and no hydrogen of their own. A learned potential cooled each from a melt, at 30 K/ps from 1,900 to 700 K, at no pressure. Most compositions were cooled more slowly, but those like this one then tend to crystallise. 2 more of this film's cells were dropped for beginning to crystallise. r²SCAN relaxed the cells to zero pressure, though a cube keeps a shear stress of about 1 GPa, and aged them: it put a vacancy (neutral, and +2) or a proton at each O, or a hydride beside each metal atom, relaxed, undid that and relaxed again, and kept any form that was over 0.04 eV lower with no O–O or metal–metal bond. A wider search can still find lower ones. A sputtered or ALD film isn't made so, and its structure may differ.", "known_errors": "An initial-state shift can have the wrong sign beside a defect: in our first 450 or so defects, r²SCAN's hole added 0.4 to 1.0 eV at a hydroxyl, and took 0.3 to 1.0 eV from a metal with trapped electrons, 0.2 ± 0.1 from a hydride's metal and 0.1 ± 0.2 from an O beside a vacancy. Beside a charged defect that was alone, with no free carriers, the shifts would be roughly 0.2 eV higher for each positive charge and lower for each negative one, which can be 100% of them, and that isn't added. The few drawn atoms leave the zero of the shifts with a hole unsure by about 0.04 eV, or 8% of a shift of 0.5 eV. In five defects' cells, a cutoff of 600 eV or four k-points moved r²SCAN's shifts by at most 0.01 eV, or 2% of their mean size. Between gases, such shifts were within about 5% of those of PySCF with all electrons, though each metal had only two or three gases. No larger cell was tried, and no second code has repeated a film.", "lab_check": "Against hydroxyls' measured O 1s shifts in eight crystalline hydroxides and oxyhydroxides, r²SCAN's were 14% (0.16 eV) off on average, mostly too small, which passes our bar of 25%. LAK's and HSE06's were 12% off. In amorphous InGaZnO₄, ZnGa₂O₄ and ZnAl₂O₄, seven separations of O 1s from a metal's line, less the same in that metal's own oxide, were 92% (0.23 eV) off in r²SCAN, which misses that bar, though the sources themselves scatter by 0.1 to 0.3 eV. The shifts of metal–metal bonds in GaSe and InSe had the right sign and were 33% too small, but are too few for a test. No shift at a vacancy or a hydride was checked.", "series": "XPS shifts: single H atoms in oxygen vacancies in amorphous In–Zn oxide (In:Zn = 1:5)", "cell": {"name": "cell 4, site 115", "atoms_with_no_defect": "In12 Zn60 O78", "side_Å": 12.29, "film's_density_g/cm³": 5.92}, "charge": "−1", "hydrogen_is": "H on metal", "metals_about_the_vacant_site_in_the_perfect_film": "Zn4", "atoms_within_4_Å_of_the_defect_or_described_below,_by_their_numbers_in_this_cell,_xyz_in_Å": "the vacant site: 0.23 2.03 -0.88; H 149: 0.00 0.00 0.00; Zn 68: -1.42 0.67 0.09; Zn 44: 0.80 1.44 -2.23; Zn 53: -0.13 3.60 -1.18; Zn 35: 0.01 -1.48 -0.84; Zn 71: 1.80 2.33 0.15; O 138: 1.91 0.72 1.34; O 101: 1.21 -0.49 -2.09; O 111: 0.05 -2.29 0.95; Zn 38: 1.38 -1.12 1.82; O 119: -1.42 1.97 1.54; Zn 48: -1.44 -1.49 2.04; O 114: -2.51 0.35 -1.53; O 98: -2.76 -0.41 1.19; O 104: -1.90 4.24 -0.61; In 0: 0.34 1.59 2.63; O 91: -0.02 -0.51 3.09; O 131: 2.51 2.23 -3.10; O 134: -0.21 4.26 -3.11; O 72: -0.56 0.89 -3.82; O 136: 0.65 5.29 -0.20; Zn 55: 1.59 3.89 -3.39; O 118: -0.91 -2.31 -2.36; O 97: 1.59 3.27 2.03; O 135: 3.48 3.05 -0.31; Zn 43: 0.08 -1.03 -3.62; In 5: -2.59 1.38 -3.37; Zn 56: -2.58 3.64 1.12; Zn 33: 3.04 -1.02 -2.12; Zn 49: 0.66 4.88 1.73", "about_this_form": ["In r²SCAN this form's highest filled level lies over the conduction edge or within 0.3 eV of it, so in a larger cell the band may take its electrons.", "Its H is bonded as at charge +1, and metals nearby trap the two further electrons. Except in Ga-rich films with no In, such forms nearly always lie over their site's form at +1 in HSE06, even with the Fermi level at the conduction edge."], "atoms": [{"line": "O 1s of atom 135", "is": "the most changed O within 4 Å", "neighbours_(and_how_many_O_each_metal_has)": "Zn at 1.89 Å (3 O), Zn at 1.89 Å (4 O), Zn at 1.90 Å (4 O)", "from_the_defect_Å": 3.46, "in_the_perfect_film": "Zn at 1.93 Å (4 O), Zn at 1.96 Å (4 O), Zn at 1.99 Å (4 O), Zn at 2.28 Å (4 O)", "moved_from_there_Å": 0.85, "initial-state_shift_in_r²SCAN_eV": -0.65, "of_which_the_change_from_the_perfect_film_eV": -0.86, "shift_with_the_hole_eV": {"r²SCAN": -0.69, "LAK": -0.68, "HSE06": -0.74}}, {"line": "Zn 2p of atom 68", "is": "the nearest metal to an H on metal", "neighbours": "O at 1.95, 1.98 and 2.05 Å; H at 1.57 Å; nearest metal Zn at 2.63 Å", "from_the_defect_Å": 1.57, "in_the_perfect_film": "O at 1.96, 1.97, 2.02 and 2.06 Å; nearest metal Zn at 2.68 Å", "moved_from_there_Å": 0.41, "initial-state_shift_in_r²SCAN_eV": 0.51, "of_which_the_change_from_the_perfect_film_eV": 0.17, "shift_with_the_hole_eV": {"r²SCAN": 0.03, "LAK": -0.03, "HSE06": -0.01}}, {"line": "Zn 2p of atom 44", "is": "a metal with a share of the trapped electrons", "neighbours": "O at 1.98, 2.08 and 2.16 Å; nearest metal Zn at 2.58 Å", "from_the_defect_Å": 1.58, "in_the_perfect_film": "O at 1.95, 1.96, 1.98 and 2.03 Å; nearest metal Zn at 2.76 Å", "moved_from_there_Å": 0.42, "s_electrons_gained_in_r²SCAN": 0.06, "initial-state_shift_in_r²SCAN_eV": 0.81, "of_which_the_change_from_the_perfect_film_eV": 0.92, "shift_with_the_hole_eV": {"r²SCAN": 0.25, "LAK": 0.23, "HSE06": 0.23}}, {"line": "Zn 2p of atom 53", "is": "a metal with a share of the trapped electrons", "neighbours": "O at 1.97, 2.04 and 2.10 Å; nearest metal Zn at 2.58 Å", "from_the_defect_Å": 1.64, "in_the_perfect_film": "O at 1.93, 1.94, 1.97 and 2.06 Å; nearest metal Zn at 2.71 Å", "moved_from_there_Å": 0.36, "s_electrons_gained_in_r²SCAN": 0.06, "initial-state_shift_in_r²SCAN_eV": 0.59, "of_which_the_change_from_the_perfect_film_eV": 0.94, "shift_with_the_hole_eV": {"r²SCAN": -0.09, "LAK": -0.14, "HSE06": -0.15}}], "other_atoms_within_4_Å": {"columns": "the atom (and its neighbours), its distance from the defect in Å, its initial-state shift in r²SCAN, and the change in that from the perfect film, in eV", "rows": ["Zn 35 (3 O and 1 H, was 3 O) 1.70 0.67 -0.40", "Zn 71 (3 O, was 4 O) 1.90 0.40 0.30", "O 138 (InZn3) 2.44 -0.35 -0.18", "O 101 (Zn4) 2.47 -0.06 -0.19", "O 111 (Zn4) 2.48 0.27 -0.39", "Zn 38 (4 O) 2.54 0.01 -0.08", "O 119 (InZn3) 2.87 -0.30 0.12", "Zn 48 (4 O) 2.90 0.13 -0.01", "O 114 (In2Zn2) 2.96 0.09 -0.05", "O 98 (Zn4) 3.03 -0.82 -0.19", "O 104 (Zn4) 3.09 -0.52 -0.10", "In 0 (5 O) 3.09 -0.15 -0.07", "O 91 (InZn3) 3.13 -0.07 -0.12", "O 131 (Zn4) 3.19 0.38 0.19", "O 134 (Zn3) 3.19 -0.40 0.09", "O 72 (In2Zn2) 3.25 0.02 -0.10", "O 136 (Zn4) 3.36 -0.06 -0.03", "Zn 55 (3 O, was 4 O) 3.40 0.76 0.48", "O 118 (InZn3) 3.43 0.28 -0.07", "O 97 (In2Zn2) 3.45 0.02 -0.15", "Zn 43 (4 O) 3.77 0.00 -0.11", "In 5 (5 O) 3.81 0.02 -0.01", "Zn 56 (5 O) 3.81 -0.55 -0.04", "Zn 33 (4 O) 3.85 -0.19 -0.10", "Zn 49 (4 O) 3.89 -0.07 0.02"]}, "initial-state_shifts_in_r²SCAN_of_the_cell's_77_O": {"mean_change_from_the_perfect_film_of_the_15_within_4_Å_eV": -0.14, "greatest_eV": {"here": 0.6, "at_the_same_sites_in_the_perfect_film": 0.67}, "number_over_+0.8_eV": {"here": 0, "at_the_same_sites_in_the_perfect_film": 0}}, "rough_addition_to_the_shifts_beside_the_defect_if_it_were_alone,_with_no_background_or_free_carriers,_as_a_point_charge_in_the_film's_calculated_static_permittivity_eV": -0.23, "mean_seconds_for_one_hole_on_16_vCPUs,_with_the_last_two_starting_from_r²SCAN's_orbitals": {"the start in PBEsol": 144, "r²SCAN": 229, "LAK": 408, "HSE06": 1654}, "run_times": ["r²SCAN ground state, with core levels and field gradients, in VASP, 2 runs (150 atoms): 426 to 481 s each on 16 vCPUs (AMD EPYC).", "single points with a core hole in r²SCAN, then LAK, then HSE06, in VASP, 4 runs (150 atoms): 1,871 to 3,181 s each on 16 vCPUs (AMD EPYC, Intel Xeon).", "LAK ground state, with core levels and field gradients, in VASP (150 atoms): 508 s on 16 vCPUs (Intel Xeon).", "HSE06 ground state, with core levels and field gradients, in VASP (150 atoms): 2,254 s on 16 vCPUs (Intel Xeon)."]}